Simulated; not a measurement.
{"material": "amorphous Ti₀.₈Hf₀.₂O₁.₄₅N₀.₃₆ on GaN", "family": "amorphous insulators on GaN and silicon carbide", "design": {"channel": "GaN", "host": "Ti", "guest": "Hf", "share": 0.2, "nitrogen": 0.2}, "what": "band alignment of amorphous Ti₀.₈Hf₀.₂O₁.₄₅N₀.₃₆ on GaN(0001)", "method": "The line-up is the mean of 10 stacks in r²SCAN, and the insulator's edges are the median of 6 vibrating cells in dielectric-dependent PBE0. All were quenched with the learned potential PET-MAD. The channel's edges are HSE06's, with spin–orbit coupling. The code is our DFT code, but for the channel's lattice and spin–orbit shift and the permittivity, which are VASP's. The interfaces are abrupt, with no interlayer. A stack has a gap if r²SCAN gives it over 0.3 eV at its one k-point. The others are averaged in, and the barriers are unsound if they are the majority. The optical permittivity is from r²SCAN in VASP.", "check_against_measurements": {"summary": "Barriers for holes were compared with 18 photoemission values from three groups, mostly of simple oxides on GaN. A change of insulator within one group's values was 0.63 eV off, against 1.03 eV for predicting no change, but among the metal oxides alone it was hardly better than predicting no change. Barriers for electrons failed the same check (1.6 eV off, no better than no change), and oxynitrides, the interface's own dipole and the other properties are unchecked.", "properties": {"barrier for holes": {"bar": "missed, with an error in a change of 0.63 eV, where 0.5 was allowed and predicting no change gives 1.03", "least_change_taken_as_resolved": "0.65 eV"}}, "failed": {"barrier for electrons": "an error in a change of 1.63 eV, against a bar of 0.50 and 1.60 for predicting no change"}}, "known_limit": "Against 12 measured cases on GaN and SiC, ten of this method's conduction edges were within about 0.8 eV, as often high as low. MgO's was about 3 eV too low, and that of an oxide of Al and Ti 1.5 eV too high. So a change in the barrier for electrons between insulators was no better than predicting none.", "caveats": ["By our own rule, a cell is partly crystallised if its cations' strongest Bragg peak is over half a perfect crystal's. Glassy ones have 0.15 to 0.4 of it, and some lie between.", "The hybrid's gaps of these glasses can miss those of real films by about 2 eV either way. Silica's is 9.9 eV against a measured 8.9 (Afanas'ev and Stesmans, 2000), and MgO's barriers on GaN are 2.3 eV for holes and 0.1 for electrons, against a measured 1.2 and 2.8 (Supardan and colleagues, 2019)."], "against_photoemission": "This very pair wasn't compared. In the check's TiO₂ on GaN, the insulator's conduction edge over the channel's valence edge is 0.53 eV above one group's measured value, and the barrier for holes is 0.34 eV above one group's measured value. Nitrogen moves the valence edge, and this design may miss by another amount.", "percent_of_stacks_with_a_gap": 90.0, "channel_gap_ev": 3.154, "values": {"electron_barrier_ev": 0.434, "hole_barrier_ev": 0.228, "insulator_gap_ev": 3.816}, "standard_errors_of_sampling": {"electron_barrier_ev": 0.091, "hole_barrier_ev": 0.1, "insulator_gap_ev": 0.08}, "partly_crystallised_but_counted_with_the_rest": {"stacks": "0 of 10", "cells_of_the_glass": "0 of 6"}, "definitions": "The barrier for holes is the channel's valence edge less the insulator's, and that for electrons is the insulator's conduction edge less the channel's. By our own rule, the glass's valence edge passes over one filled level for every 20 anions, which in oxides usually puts it 0.2 to 0.7 eV under the highest, and with nitrogen can put it further. Its conduction edge passes over up to as many empty levels that are spread over fewer than ten atoms.", "run_times": ["r²SCAN and HSE06 on the channel's crystal in our DFT code (4 atoms): 11 s on 16 vCPUs (Intel Xeon).", "melt, quench and vibrations of the glass with PET-MAD, 6 runs (110 atoms): 1,026 to 2,282 s each on 4 vCPUs (AMD EPYC, Intel Xeon).", "r²SCAN relaxation of the glass in our DFT code, 6 runs (110 atoms): 289 to 811 s each on 16 vCPUs (AMD EPYC, Intel Xeon).", "levels of the glass in our DFT code, once with HSE06 and twice with dielectric-dependent PBE0, 6 runs (110 atoms): 410 to 953 s each on 16 vCPUs (AMD EPYC).", "melt and quench of the insulator on the channel with PET-MAD, 10 runs (289 atoms): 1,059 to 1,849 s each on 16 vCPUs (AMD EPYC, Intel Xeon).", "r²SCAN relaxation of the stack in our DFT code, 10 runs (379 atoms): 529 to 1,049 s each on 16 vCPUs (AMD EPYC, Intel Xeon)."]}